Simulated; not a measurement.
{"formula": "Y4CuIn", "space_group": "P2_1/m", "property": "orbital make-up of the electronic states", "method": {"name": "r²SCAN, with Löwdin's projections of the states", "program": "our DFT code", "known_error": "In our tests on 61 crystals, our DFT code and VASP agreed within 0.05 eV on a centre and 1 point on a share nine times in ten, but another choice of orbitals often changes a share by 10 to 60% of itself, and typically moves a centre by 0.1 eV, or by 0.3 for an early metal's d and 0.7 for a metal's p."}, "notes": ["Our DFT code projects the states on free atoms' orbitals, made orthogonal by Löwdin's method, and our own script averages over energy, so counts and shares are approximate.", "A shell's centre is the mean energy of the middle 80% of its filled states, over all its element's atoms, and its marks are the means around their 10% and 90% points. Its count includes its share of the bonds, so a formally empty shell has one too.", "Energies are from the Fermi level, and states are counted down to −12 eV, or −17 for Y 4d, In 5s and In 5p. A shell may have gaps between its marks, so its centre is a mean and needn't be a level. Weight in a distant band can pull a mark far out, and the centre too.", "Densities of states are of both spins, and are converged to about 5%, except beside narrow peaks and in dips. Those at the Fermi level are averaged over about 0.1 eV, so beside a steep edge they take in its tail.", "The rest of the states lies in shells that aren't named, such as most elements' outer s, or in no orbital, as between the atoms. Most metals' empty p shells aren't projected on, so their neighbours' counts and shares take in part of that weight.", "The d shell of Y is wide enough to take in part of the neighbours' states, so its weight in the filled states and at the Fermi level can be too high.", "These states are calculated without spin–orbit coupling, which would split In 5p."], "values": {"filled_shells": {"Y 4d": {"electrons_per_atom": 2.1, "centre_eV": -1.33, "lower_mark_eV": -3.8, "upper_mark_eV": -0.2}, "Cu 3d": {"electrons_per_atom": 9.7, "centre_eV": -3.21, "lower_mark_eV": -3.4, "upper_mark_eV": -2.9}, "In 5s": {"electrons_per_atom": 1.2, "centre_eV": -5.68, "lower_mark_eV": -6.4, "upper_mark_eV": -3.6}, "In 5p": {"electrons_per_atom": 2.6, "centre_eV": -1.64, "lower_mark_eV": -3.1, "upper_mark_eV": -0.5}}, "states_at_the_fermi_level_per_eV_per_atom": 0.66, "mean_states_per_eV_per_atom_in_ranges_from_the_fermi_level": {"−1.5 to 0 eV": 0.86, "−0.3 to 0 eV": 0.86, "0 to 0.3 eV": 0.83, "0 to 1.5 eV": 1.02}, "shares_at_the_fermi_level_percent": {"Y 4d": 78, "In 5p": 8, "Cu 3d": 2, "the rest": 11}, "states_at_the_fermi_level_per_eV_per_atom_of_its_element": {"Y 4d": 0.78, "Cu 3d": 0.082, "In 5s": 0.02, "In 5p": 0.32}}, "structure": {"cell": {"a": 5.305, "b": 7.133, "c": 8.69, "beta": 99.55}, "sites": [["Y", "2e", 0.1438, 0.25, 0.0479], ["Y", "2e", 0.7863, 0.25, 0.6279], ["Y", "4f", 0.3225, 0.5158, 0.7451], ["Cu", "2e", 0.6321, 0.25, 0.9474], ["In", "2e", 0.2271, 0.25, 0.4165]], "relaxed_in": "r²SCAN", "starting_structure": "a calculated one from the Alexandria database"}, "ground_state": {"method": "r²SCAN", "program": "our DFT code", "energy_above_hull_meV_per_atom": 53, "magnetic_order": "none"}, "notes_on_the_results": {"notes": ["Within 1.5 eV of the Fermi level the density of states, per eV and atom and averaged over about 0.1 eV, is highest (1.29) at +1.45 eV. Within 1.5 eV of the Fermi level it is lowest (0.48) at the lower end of that range."]}, "run_times": {"this_property": ["Our DFT code, r²SCAN single point with density of states (12 atoms, 140 k-points, 936-point k-mesh for the density of states): 56 s on 16 vCPUs (AMD EPYC)."]}}